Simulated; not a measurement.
{"formula": "SrCa2MgF8", "space_group": "P2/m", "property": "phonon spectrum", "method": {"name": "harmonic phonons by finite displacements in r²SCAN", "program": "Our DFT code for the forces and phonopy 4.13 for the interpolation, with our own scripts for the force constants and sums", "known_error": "In our tests of r²SCAN, 11 of 136 crystals with a measured structure had an imaginary mode, and in 7 crystals whose lowest mode was at 20i to 73i cm⁻¹, VASP's lay within 9 cm⁻¹ of it."}, "notes": ["The force constants are from frozen waves at 10 distinct wavevectors, on a superlattice that is at least 10 Å across.", "The LO–TO splitting is from Born charges and ε∞ found by perturbation theory in our DFT code with r²SCAN.", "The optical frequencies at Γ are without the shift of the longitudinal modes.", "The zone's boundary is listed only where a wave doubles the cell.", "The dispersion's lines are in the reciprocal axes of the conventional cell, and run from Γ up to the wave that doubles the primitive cell. A point with * is interpolated, which is least sure for the lowest branches, and can make a real mode imaginary. At ζ = 0 the longitudinal modes have their shift for that direction.", "A negative frequency is an imaginary one.", "Wavevectors q are in the reciprocal axes of the conventional cell.", "The remaining notes are on the crystal's structure and ground state.", "The gap of a halide in r²SCAN is typically 25 to 35% too narrow, by our tests."], "caution": "Some of these results are doubtful; see the notes after them.", "values": {"has_imaginary_modes": true, "most_imaginary_frequency_cm-1": -87, "most_imaginary_at": "q = (1/2, 0, 0)", "highest_frequency_cm-1": 497, "optical_frequencies_at_gamma_cm-1": [57, 99, 119, 140, 141, 146, 159, 164, 195, 200, 218, 222, 245, 247, 252, 259, 261, 264, 278, 280, 281, 311, 312, 333, 345, 352, 352, 356, 360, 371, 407, 410, 415], "highest_longitudinal_frequency_at_gamma_cm-1": 497, "frequencies_at_zone_boundary_cm-1": {"q = (1/2, 0, 0)": [-87, 90, 105, 113, 116, 135, 152, 152, 163, 170, 182, 188, 191, 201, 204, 235, 248, 257, 257, 257, 267, 275, 283, 300, 310, 320, 333, 345, 363, 368, 375, 387, 389, 411, 416, 420], "q = (1/2, 1/2, 0)": [-78, 68, 96, 118, 140, 142, 142, 166, 179, 183, 197, 198, 203, 204, 209, 227, 234, 249, 255, 255, 257, 260, 285, 287, 291, 302, 333, 344, 367, 371, 374, 377, 405, 415, 427, 427], "q = (1/2, 0, 1/2)": [-67, 112, 112, 114, 135, 135, 136, 164, 170, 210, 219, 224, 224, 226, 234, 244, 253, 265, 267, 272, 276, 282, 290, 292, 294, 300, 318, 320, 347, 349, 361, 383, 384, 396, 404, 409], "q = (1/2, 1/2, 1/2)": [-60, 98, 112, 137, 160, 160, 163, 168, 182, 195, 204, 217, 217, 218, 231, 240, 247, 253, 257, 258, 278, 279, 283, 290, 290, 308, 330, 331, 347, 355, 367, 380, 382, 396, 405, 410], "q = (0, 1/2, 0)": [46, 62, 78, 82, 85, 120, 136, 147, 148, 150, 152, 191, 202, 221, 229, 235, 235, 244, 266, 267, 274, 288, 289, 299, 315, 319, 339, 349, 352, 353, 362, 370, 394, 398, 436, 491], "q = (0, 0, 1/2)": [70, 85, 88, 92, 123, 129, 137, 143, 146, 194, 201, 206, 221, 234, 241, 247, 257, 263, 267, 267, 277, 279, 288, 294, 303, 314, 319, 336, 338, 362, 363, 369, 374, 377, 456, 457], "q = (0, 1/2, 1/2)": [82, 95, 115, 117, 120, 130, 133, 151, 164, 181, 191, 207, 221, 227, 237, 251, 253, 265, 265, 266, 276, 280, 284, 290, 301, 304, 313, 316, 353, 356, 365, 368, 408, 417, 423, 441]}, "dispersion_cm-1": {"(ζ, 0, 0)": {"ζ = 0": [0, 0, 0, 86, 99, 119, 140, 141, 146, 160, 164, 195, 217, 218, 236, 245, 247, 252, 261, 264, 274, 278, 280, 304, 311, 333, 342, 352, 352, 356, 360, 371, 407, 410, 415, 462], "ζ = 1/4*": [-30, 63, 76, 103, 118, 131, 144, 149, 165, 175, 177, 180, 205, 208, 215, 231, 232, 238, 260, 267, 279, 279, 293, 297, 315, 324, 331, 338, 360, 364, 367, 375, 397, 414, 418, 448], "ζ = 1/2": [-87, 90, 105, 113, 116, 135, 152, 152, 163, 170, 182, 188, 191, 201, 204, 235, 248, 257, 257, 257, 267, 275, 283, 300, 310, 320, 333, 345, 363, 368, 375, 387, 389, 411, 416, 420]}, "(0, ζ, 0)": {"ζ = 0": [0, 0, 0, 57, 99, 119, 140, 141, 146, 159, 168, 195, 200, 218, 222, 247, 247, 253, 259, 261, 278, 280, 281, 311, 312, 332, 345, 352, 352, 355, 360, 371, 386, 407, 415, 497], "ζ = 1/4*": [28, 42, 61, 70, 94, 108, 139, 143, 146, 156, 170, 191, 207, 220, 222, 231, 242, 246, 266, 268, 274, 284, 287, 306, 314, 324, 342, 349, 352, 353, 362, 371, 387, 405, 427, 494], "ζ = 1/2": [46, 62, 78, 82, 85, 120, 136, 147, 148, 150, 152, 191, 202, 221, 229, 235, 235, 244, 266, 267, 274, 288, 289, 299, 315, 319, 339, 349, 352, 353, 362, 370, 394, 398, 436, 491]}, "(0, 0, ζ)": {"ζ = 0": [0, 0, 0, 58, 99, 121, 140, 141, 146, 164, 174, 195, 202, 218, 237, 245, 247, 252, 260, 261, 264, 278, 280, 311, 312, 333, 345, 352, 352, 356, 360, 363, 407, 410, 415, 477], "ζ = 1/4*": [40, 45, 97, 102, 112, 128, 133, 140, 144, 154, 186, 203, 214, 214, 241, 246, 248, 257, 265, 271, 276, 282, 284, 296, 306, 317, 335, 341, 350, 358, 362, 365, 394, 397, 429, 473], "ζ = 1/2": [70, 85, 88, 92, 123, 129, 137, 143, 146, 194, 201, 206, 221, 234, 241, 247, 257, 263, 267, 267, 277, 279, 288, 294, 303, 314, 319, 336, 338, 362, 363, 369, 374, 377, 456, 457]}}, "density_of_states": {"bin_width_cm-1": 25, "percent_of_modes": [0, 1, 2, 3, 5, 7, 6, 5, 7, 9, 10, 10, 7, 4, 9, 6, 4, 2, 1, 0], "percent_imaginary": 1.4}, "mean_frequency_cm-1": null, "zero_point_energy_meV_per_atom": null, "vibrational_entropy_J_per_K_mol_atoms": null, "isochoric_heat_capacity_J_per_K_mol_atoms": null}, "structure": {"cell": {"a": 3.954, "b": 7.514, "c": 5.381, "beta": 94.02}, "sites": [["Sr", "1a", 0, 0, 0], ["Ca", "2l", 0.5, 0.2653, 0.5], ["Mg", "1b", 0, 0.5, 0], ["F", "2m", 0.4894, 0, 0.7348], ["F", "2n", 0.4453, 0.5, 0.2298], ["F", "4o", 0.0318, 0.2783, 0.7549]], "relaxed_in": "r²SCAN", "starting_structure": "a calculated one from the Alexandria database"}, "ground_state": {"method": "r²SCAN", "program": "our DFT code", "energy_above_hull_meV_per_atom": 81, "magnetic_order": "none"}, "notes_on_the_results": {"notes": ["There are imaginary modes at 5 of the 10 wavevectors that were calculated. The lowest calculated mode is 87i cm⁻¹ at q = (1/2, 0, 0). It has 70% of its kinetic energy on F and 28% on Mg. Mg moves furthest. So the crystal would distort at 0 K, unless zero-point motion prevents it. Heat can make such a structure stable, which harmonic phonons can't show.", "The sums over the modes don't count as values, since they need every mode to be real. With every imaginary mode, which is 1.4% of all, taken as a real one of the same size, the sums over the zone give a mean frequency of 252 cm⁻¹, a zero-point energy of 46.9 meV per atom, and at 298 K an entropy of 24.4 and a heat capacity of 21.8 J/(K·mol of atoms)."]}, "run_times": {"this_property": ["Our DFT code, r²SCAN single point, 27 runs (12 atoms, 96 k-points): 11 to 39 s each on 4 vCPUs, summing to 7.3 min.", "Our DFT code, r²SCAN single point, 111 runs: from 5 s (24 atoms, 48 k-points) to 54 s (48 atoms, 24 k-points) on 16 vCPUs, summing to 26 min.", "Our DFT code, r²SCAN DFPT permittivity and Born charges with their ground state (12 atoms, 60 k-points, further k-points of its own for the field's response): 7 s on 16 vCPUs (AMD EPYC).", "phonopy, phonon spectrum and thermal properties from given force constants (12 atoms): 4 s on 4 vCPUs (AMD EPYC).", "phonopy, phonon density of states from given force constants (12 atoms): 2 s on 4 vCPUs (AMD EPYC).", "phonopy, phonon dispersion from given force constants (12 atoms): 2 s on 4 vCPUs (AMD EPYC).", "Together these used 7.5 vCPU-hours."]}}